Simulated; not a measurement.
{"formula": "Sb8Se3", "space_group": "R-3m", "property": "relaxed structure and formation energy", "method": {"name": "r²SCAN+rVV10", "program": "dft", "known_error": "On layered crystals in our tests, it missed measured formation enthalpies by 0.08 eV per atom and volumes by 1.9% on average. Its competing phases and elements may have used any of our builds. Put on one zero, their energies agreed within 0.13 meV per atom in nine of ten, but about one magnetic run in fifty ended in another state."}, "notes": ["The values with spin–orbit coupling rest on a further run, with no atom moved. All the others leave it out.", "The hull is built from a list of measured and predicted phases of these elements, in the same method. Most of those were relaxed by a learned potential and then loosely by DFT, which in a few left the potential's cell as it was.", "A label such as Sb1 counts that element's sites, in the structure's order.", "The formation energy is relative to rhombohedral Sb and trigonal Se.", "Our list of phases has no other structure of this formula, so none was compared."], "caution": "Some of these results are doubtful; see the notes after them.", "values": {"formation_energy_eV_per_atom": -0.112, "energy_above_hull_meV_per_atom": 19, "cohesive_energy_eV_per_atom": 2.88, "band_gap_eV": 0.0, "states_at_fermi_level_per_eV_per_atom": 0.06, "unenhanced_sommerfeld_coefficient_mJ_per_K2_per_mol_of_atoms": 0.14, "density_g_per_cm3": 6.25, "volume_Å3_per_atom": 29.23, "magnetic_order": "none", "formation_energy_with_spin_orbit_eV_per_atom": -0.109, "band_gap_with_spin_orbit_eV": 0.0, "states_at_fermi_level_with_spin_orbit_per_eV_per_atom": 0.06, "dimensions_of_bonding": 2, "is_polar": false, "nearest_neighbours_Å": {"Sb–Se": 2.84, "Sb–Sb": 2.88}, "neighbours": {"Sb1": "3 Sb at 2.89 Å and 3 Se at 3.46 Å", "Sb2": "6 Sb (3 at 2.88 and 3 at 3.45 Å) [octahedron, uneven bonds, angles 75 to 95°]", "Sb3": "6 Se (3 at 2.84 and 3 at 3.00 Å) [SbSe₆ octahedron, angles 88 to 96°]", "Sb4": "6 Sb (3 at 2.89 and 3 at 3.45 Å) [octahedron, uneven bonds, angles 75 to 95°]", "Se1": "6 Sb at 3.00 Å [SeSb₆ octahedron]", "Se2": "6 Sb (3 at 2.84 and 3 at 3.46 Å) [SeSb₃ trigonal pyramid]"}, "lowest_mixture_of_other_formulas": [{"formula": "Sb", "share_of_atoms": 0.545}, {"formula": "Sb2Se3", "space_group": "Pnma", "share_of_atoms": 0.455, "formation_energy_eV_per_atom": -0.289, "structure_is_from": "the Materials Project"}], "energy_above_that_mixture_meV_per_atom": 19}, "structure": {"cell": {"a": 4.208, "c": 62.908}, "sites": [["Sb", "6c", 0, 0, 0.0906], ["Sb", "6c", 0, 0, 0.179], ["Sb", "6c", 0, 0, 0.3614], ["Sb", "6c", 0, 0, 0.4488], ["Se", "3a", 0, 0, 0], ["Se", "6c", 0, 0, 0.2819]], "relaxed_in": "r²SCAN+rVV10", "before_relaxation": {"source": "a calculated one from the Alexandria database", "space_group": "R-3m", "cell": {"a": 4.259, "c": 63.134}, "sites": [["Sb", "6c", 0, 0, 0.0907], ["Sb", "6c", 0, 0, 0.1792], ["Sb", "6c", 0, 0, 0.3616], ["Sb", "6c", 0, 0, 0.4491], ["Se", "3a", 0, 0, 0], ["Se", "6c", 0, 0, 0.2816]]}}, "notes_on_the_results": {"notes": ["DFT reaches this structure both by itself and after a learned potential has taken the relaxation's first steps. No distortion of lower symmetry was looked for, except any that an order of spins or orbitals brings, so the crystal may be unstable against one.", "The states at the Fermi level are averaged over about 0.1 eV. Its bands overlap so little that this average may be what gives it most of them, so they and the Sommerfeld coefficient are only rough.", "Through its 3 Se, Sb1 shares edges with 3 Sb, and corners with 9 Sb (Sb–Se–Sb 75 to 166°). Through its 6 Se, Sb3 shares edges with 12 Sb, and corners with 6 Sb (Sb–Se–Sb 166 to 180°).", "The strongest bonds, judged by their lengths, form layers, and the shortest contact between those is Sb–Sb at 3.45 Å.", "No moments survive from a start with parallel spins.", "It has no gap, as the valence and conduction bands overlap, by at least 0.06 eV.", "With spin–orbit coupling it has no gap, as the valence and conduction bands overlap by at least 0.02 eV. Without it there is none, as they overlap by at least 0.06 eV. The two overlaps come from different k-points, so a change in them needn't all be the coupling's.", "Its bands, in r²SCAN+rVV10, touch or overlap only slightly, and that functional can close a real gap."]}, "run_times": {"relaxation_and_ground_state": ["The learned potential PET-MAD, first guess at the structure, which DFT may not use (11 atoms): 14 s on 4 vCPUs (Intel Xeon).", "r²SCAN+rVV10 single point, 4 runs (11 atoms, 49 k-points): from 8 s (light settings) to 13 s (spin-polarised, light settings) on 4 vCPUs (AMD EPYC), summing to 45 s.", "r²SCAN+rVV10 relaxation, 5 runs (11 atoms): from 6 s (169 k-points, 2 steps) to 16 s (169 k-points, 8 steps) on 16 vCPUs (AMD EPYC), summing to 53 s.", "r²SCAN+rVV10 relaxation (11 atoms, 49 k-points, 5 steps): 21 s on 4 vCPUs (Intel Xeon).", "r²SCAN+rVV10 single point with band energies, 3 runs (11 atoms, 100 k-points): from 9 s (bands at 50 k-points) to 19 s (bands at 269 k-points) on 16 vCPUs (AMD EPYC), summing to 38 s.", "r²SCAN+rVV10 single point with band energies (11 atoms, 100 k-points, bands at 26 k-points): 14 s on 4 vCPUs (AMD EPYC).", "r²SCAN+rVV10 single point with density of states (11 atoms, 64 k-points, 512-point k-mesh for the density of states): 11 s on 16 vCPUs (AMD EPYC).", "r²SCAN+rVV10+SOC single point with density of states (11 atoms, 64 k-points, 512-point k-mesh for the density of states): 89 s on 16 vCPUs (AMD EPYC).", "r²SCAN+rVV10+SOC single point with band energies (11 atoms, 64 k-points, bands at 12 k-points): 12 s on 16 vCPUs (AMD EPYC).", "Together these used 60 vCPU-minutes."]}}